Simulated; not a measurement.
{"formula": "Y2RuGe", "space_group": "Amm2", "property": "Mössbauer parameters", "of": {"nucleus": "99Ru"}, "method": {"name": "r²SCAN", "program": "dft", "known_error": "In our tests its isomer shifts missed 11 measured ones by 0.06 mm/s on average, of a range of 1.9."}, "notes": ["The parameters are for atoms at rest. Velocities are for the γ ray of 89.4 keV. The coupling is eQVzz, for the excited level's tabulated quadrupole moment Q of +231 mb (Stone, IAEA, INDC(NDS)-0833, 2021).", "The isomer shift is against Ru metal, from the density at the nucleus by a straight line that is fitted to the measured shifts of 11 sites. Four of those are complex ions, which we calculated in salts of our own choice. We haven't compared this nucleus's calculated couplings with measured ones."], "values": {"sites": {"Ru": {"isomer_shift_mm_per_s": -0.19, "quadrupole_coupling_mm_per_s": -0.6, "Vzz_1e21_V_per_m2": -7.71, "asymmetry": 0.64, "Vzz_axis": "along c"}}}, "structure": {"cell": {"a": 3.804, "b": 4.265, "c": 10.936}, "sites": [["Y", "2a", 0, 0, 0], ["Y", "2b", 0.5, 0, 0.2819], ["Ru", "2a", 0, 0, 0.7314], ["Ge", "2b", 0.5, 0, 0.579]], "relaxed_in": "r²SCAN", "starting_structure": "a calculated one from the Alexandria database"}, "ground_state": {"method": "r²SCAN", "program": "dft", "energy_above_hull_meV_per_atom": 54, "magnetic_order": "none"}, "notes_on_the_results": {"notes": ["By Löwdin's projections, Ru's d orbitals hold 7.58 electrons, and dxy + dx²−y² − (dxz + dyz)/2 − dz² is +0.07, with z along the axis of Vzz. These counts move charge from anions to cations, so they compare only between sites with like neighbours, and to about 0.03 electron. A positive imbalance makes Vzz more positive, but uneven p orbitals, which aren't counted, often outweigh it."]}, "run_times": {"this_property": ["r²SCAN single point with electric field gradients, 2 runs (4 atoms): 14 s (4,400 k-points) and 36 s (11,776 k-points) on 16 vCPUs.", "r²SCAN single point (4 atoms, 2,304 k-points): 27 s on 4 vCPUs (AMD EPYC).", "Together these used 15 vCPU-minutes."]}}